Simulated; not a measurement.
{"formula": "Cr2PSe6", "space_group": "P-31m", "property": "orbital make-up of the electronic states", "method": {"name": "r²SCAN+rVV10, with Löwdin's projections of the states", "program": "our DFT code", "known_error": "In our tests on 61 crystals, our DFT code and VASP agreed within 0.05 eV on a centre and 1 point on a share nine times in ten, but another choice of orbitals often changes a share by 10 to 60% of itself, and typically moves a centre by 0.1 eV, or by 0.3 for an early metal's d and 0.7 for a metal's p."}, "notes": ["Our DFT code projects the states on free atoms' orbitals, made orthogonal by Löwdin's method, and our own script averages over energy, so counts and shares are approximate.", "A shell's centre is the mean energy of the middle 80% of its filled states, over all its element's atoms, and its marks are the means around their 10% and 90% points. Its count includes its share of the bonds, so a formally empty shell has one too.", "Energies are from the Fermi level, and states are counted down to −17 eV. A shell may have gaps between its marks, so its centre is a mean and needn't be a level. Weight in a distant band can pull a mark far out, and the centre too.", "Densities of states are of both spins, and are converged to about 5%, except beside narrow peaks and in dips. Those at the Fermi level are averaged over about 0.1 eV, so beside a steep edge they take in its tail.", "The rest of the states lies in shells that aren't named, such as most elements' outer s, or in no orbital, as between the atoms. Most metals' empty p shells aren't projected on, so their neighbours' counts and shares take in part of that weight.", "These states are calculated without spin–orbit coupling, which would split Se 4p.", "The remaining notes are on the crystal's structure and ground state.", "Without a U, r²SCAN+rVV10 can turn an insulating sulfide or selenide with moments into a metal, as r²SCAN did GaV₄S₈ in our tests, though most such metals had no gap in HSE06 either.", "r²SCAN+rVV10 can give a metal moments that are too large, or that the real one lacks, and can choose the wrong order."], "caution": "The crystal's structure or ground state is in some doubt; see the notes after the results.", "values": {"filled_shells": {"Cr 3d": {"electrons_per_atom": 4.8, "centre_eV": -1.88, "lower_mark_eV": -4.8, "upper_mark_eV": -0.6}, "P 3p": {"electrons_per_atom": 2.9, "centre_eV": null, "lower_mark_eV": null, "upper_mark_eV": -2.1}, "Se 4p": {"electrons_per_atom": 4.4, "centre_eV": -2.62, "lower_mark_eV": -5.4, "upper_mark_eV": -0.6}}, "states_at_the_fermi_level_per_eV_per_atom": 0.42, "mean_states_per_eV_per_atom_in_ranges_from_the_fermi_level": {"−1.5 to 0 eV": 0.88, "−0.3 to 0 eV": 0.61, "0 to 0.3 eV": 0.28, "0 to 1.5 eV": 0.22}, "shares_at_the_fermi_level_percent": {"Se 4p": 78, "Cr 3d": 17, "P 3p": 2, "the rest": 3}, "states_at_the_fermi_level_per_eV_per_atom_of_its_element": {"Cr 3d": 0.32, "P 3p": 0.074, "Se 4p": 0.49}}, "structure": {"cell": {"a": 6.166, "c": 5.702}, "sites": [["Cr", "2c", "1/3", "2/3", 0], ["P", "1a", 0, 0, 0], ["Se", "6k", 0.3243, 0, 0.2408]], "relaxed_in": "r²SCAN+rVV10", "starting_structure": "a calculated one from the Alexandria database"}, "ground_state": {"method": "r²SCAN+rVV10", "program": "our DFT code", "energy_above_hull_meV_per_atom": 52, "magnetic_order": "antiferromagnetic"}, "notes_on_the_results": {"notes": ["Part of P 3p lies far down, among the s bands, which pull its lower mark down to −13.2 eV, and can pull its centre too, which comes out at −6.15 eV, so neither is given as a value.", "Within 1.5 eV of the Fermi level the density of states, per eV and atom and averaged over about 0.1 eV, is highest (1.17) at −1.00 eV. Within 1.5 eV of the Fermi level it is lowest (0.083) at the upper end of that range.", "The remaining notes are on the crystal's structure and ground state.", "In its magnetic order, a distortion strains the crystal by up to 0.5% and shifts atoms by up to 0.07 Å, which is averaged out in the structure that is given."]}, "run_times": {"this_property": ["Our DFT code, r²SCAN+rVV10 single point with density of states (36 atoms, 72 k-points, 432-point k-mesh for the density of states, spin-polarised): 6.8 min on 16 vCPUs (AMD EPYC)."]}}